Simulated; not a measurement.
{"formula": "Cu2InSe2S", "space_group": "Cc", "property": "plasma frequency and Fermi velocity", "method": {"name": "r²SCAN", "program": "The DFT code and BoltzTraP2 26.3.1", "known_error": "In our tests on 28 metals, its plasma frequencies missed the measured ones by 13% in the median and were mostly too high, most of all in the magnets Fe and FeSn, at 1.7 and 2.6 times the measured."}, "notes": ["BoltzTraP2 interpolated the bands from 254 irreducible k-points. The sums over the Fermi surface are at 300 K, without spin–orbit coupling. The plasma frequency is Drude's, unscreened. All electrons are taken to have one mean free path λ, which isn't calculated. Correlations that make electrons heavier are left out."], "structure": {"cell": {"a": 6.867, "b": 11.874, "c": 6.803, "beta": 109.13}, "sites": [["Cu", "4a", 0, 0.0886, 0], ["Cu", "4a", 0.0327, 0.246, 0.483], ["In", "4a", 0.0203, 0.4058, 0.0096], ["Se", "4a", 0.3757, 0.0958, 0.1038], ["Se", "4a", 0.4181, 0.4154, 0.1314], ["S", "4a", 0.3806, 0.2632, 0.6319]], "relaxed_in": "r²SCAN", "starting_structure": "a calculated one from the Open Quantum Materials Database"}, "values": {"plasma_frequency_eV": 2.55, "rms_fermi_velocity_1e5_m_per_s": 3.38, "resistivity_times_mean_free_path_1e-16_ohm_m2": 27.5, "lowest_plasma_frequency_eV": 2.27, "highest_plasma_frequency_eV": 2.98, "resistivity_times_mean_free_path_along_best_axis_1e-16_ohm_m2": 20.4, "resistivity_times_mean_free_path_along_worst_axis_1e-16_ohm_m2": 33.9}, "ground_state": {"method": "r²SCAN", "program": "dft", "energy_above_hull_meV_per_atom": 4, "magnetic_order": "none"}, "notes_on_the_results": {"notes": ["The plasma frequency is 2.98 eV at 11° from c, 2.34 at 11° from the normal to the bc plane and 2.27 along b, with a root mean square of 2.55. On their own k-mesh, these sums have 0.48 states per eV and atom at the Fermi level.", "The resistivity times λ is 20.4 × 10⁻¹⁶ Ω m² at 11° from c, 32.8 at 11° from the normal to the bc plane and 33.9 along b, with a harmonic mean of 27.5."]}, "run_times": {"this_property": ["r²SCAN single point with band energies, 3 runs (12 atoms, 192 k-points): from 31 s (bands at 94 k-points) to 56 s (bands at 320 k-points) on 16 vCPUs (AMD EPYC), summing to 2.2 min.", "BoltzTraP2, band interpolation and Boltzmann transport, 2 runs (12 atoms, 5 bands): 3 s (94 irreducible k-points) and 4 s (254 irreducible k-points) on 4 vCPUs (Intel Xeon).", "Together these used 35 vCPU-minutes."]}}